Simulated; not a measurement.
{"formula": "TiSi", "space_group": "Pnma", "property": "relaxed structure and ground state", "method": {"name": "optB88-vdW", "program": "VASP 6.6.1", "in_general": "The crystal is relaxed with density functional theory in VASP, a plane-wave PAW code, using optB88-vdW, a nonlocal van der Waals functional, with spin. DFT starts from a learned potential's guess (PET-MAD or PET-OMat) where that lies near the starting structure, and from the starting structure too where the guess goes far. A few collinear magnetic orders are tried wherever a moment survives, and the relaxation keeps the starting symmetry unless such an order lowers it. All this is at 0 K, for perfectly ordered crystals, without zero-point energy, spin–orbit coupling or a Hubbard U. VASP gives the energies, forces and stresses, and our own optimiser moves the atoms and the cell, with the stress corrected for the finite cutoff."}, "structure": {"cell": {"a": 6.562, "b": 3.642, "c": 5.008}, "sites": [["Ti", "4c", 0.1763, 0.25, 0.1284], ["Si", "4c", 0.0451, 0.25, 0.6469]], "relaxed_in": "optB88-vdW", "starting_structure": "a calculated one from the Materials Project", "before_relaxation": {"space_group": "Pnma", "cell": {"a": 6.512, "b": 3.632, "c": 4.993}, "sites": [["Ti", "4c", 0.1757, 0.25, 0.1282], ["Si", "4c", 0.0439, 0.25, 0.6446]]}}, "values": {"volume_Å3_per_atom": 14.96, "density_g_per_cm3": 4.22, "formation_energy_eV_per_atom": -0.7, "band_gap_eV": 0.0, "magnetic_order": "none"}, "notes_on_the_results": {"notes": ["Relaxed TiSi: space group Pnma, 8 atoms in the primitive cell, 14.96 Å³ per atom, 4.22 g/cm³", "Neighbours: Ti has 7 Si at 2.56 to 2.79 Å and 8 Ti (2 at 3.21, 4 at 3.24 and 2 at 3.50 Å). Si has 2 Si at 2.41 Å and 7 Ti at 2.56 to 2.79 Å.", "Formation energy: −0.700 eV per atom, from hcp Ti (space group P6_3/mmc) and Si (space group Fd-3m).", "Magnetism: no moments. No lower state came from starting with parallel spins.", "Band gap (optB88-vdW): none, as the valence and conduction bands overlap, by at least 0.38 eV. The density of states at the Fermi level, averaged over about 0.1 eV, is 0.27 per eV per atom."]}, "run_times": {"this_calculation": ["VASP, optB88-vdW single point, 4 runs (8 atoms): from 32 s (200 k-points, light settings) to 1.7 min (360 k-points) on 16 vCPUs, summing to 4.0 min.", "The learned potential PET-OMat, finite-difference Hessian to precondition DFT's relaxation (8 atoms): 9 s on 4 vCPUs (Intel Xeon).", "VASP, optB88-vdW relaxation (8 atoms, 160 k-points, 4 steps): 3.3 min on 16 vCPUs (AMD EPYC).", "VASP, optB88-vdW single point with band energies (8 atoms, 360 k-points, bands at 812 k-points): 4.0 min on 16 vCPUs (AMD EPYC).", "Together these used 3.0 vCPU-hours."]}}